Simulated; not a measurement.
{"formula": "Sr2MnPt4Sn3", "space_group": "P-4m2", "property": "orbital make-up of the electronic states", "method": {"name": "r²SCAN, with Löwdin's projections of the states", "program": "our DFT code", "known_error": "In our tests on 61 crystals, our DFT code and VASP agreed within 0.05 eV on a centre and 1 point on a share nine times in ten, but another choice of orbitals often changes a share by 10 to 60% of itself, and typically moves a centre by 0.1 eV, or by 0.3 for an early metal's d and 0.7 for a metal's p."}, "notes": ["Our DFT code projects the states on free atoms' orbitals, made orthogonal by Löwdin's method, and our own script averages over energy, so counts and shares are approximate.", "A shell's centre is the mean energy of the middle 80% of its filled states, over all its element's atoms, and its marks are the means around their 10% and 90% points. Its count includes its share of the bonds, so a formally empty shell has one too.", "Energies are from the Fermi level, and states are counted down to −12 eV, or −17 for Sn 5s and Sn 5p. A shell may have gaps between its marks, so its centre is a mean and needn't be a level. Weight in a distant band can pull a mark far out, and the centre too.", "Densities of states are of both spins, and are converged to about 5%, except beside narrow peaks and in dips. Those at the Fermi level are averaged over about 0.1 eV, so beside a steep edge they take in its tail.", "The rest of the states lies in shells that aren't named, such as most elements' outer s, or in no orbital, as between the atoms. Most metals' empty p shells aren't projected on, so their neighbours' counts and shares take in part of that weight.", "The empty d shell of Sr is projected on for the shares, and not for the counts.", "The d shell of Sr is wide enough to take in part of the neighbours' states, so its weight at the Fermi level can be too high.", "These states are calculated without spin–orbit coupling, which would split Pt 5d and Sn 5p.", "The remaining notes are on the crystal's structure and ground state.", "r²SCAN can give a metal moments that are too large, or that the real one lacks, and can choose the wrong order."], "values": {"filled_shells": {"Mn 3d": {"electrons_per_atom": 5.4, "centre_eV": -3.48, "lower_mark_eV": -4.6, "upper_mark_eV": -2.0}, "Pt 5d": {"electrons_per_atom": 9.2, "centre_eV": -3.41, "lower_mark_eV": -4.8, "upper_mark_eV": -1.9}, "Sn 5s": {"electrons_per_atom": 1.5, "centre_eV": -7.86, "lower_mark_eV": -9.4, "upper_mark_eV": -2.0}, "Sn 5p": {"electrons_per_atom": 3.0, "centre_eV": -3.32, "lower_mark_eV": -5.6, "upper_mark_eV": -0.5}}, "states_at_the_fermi_level_per_eV_per_atom": 0.43, "mean_states_per_eV_per_atom_in_ranges_from_the_fermi_level": {"−1.5 to 0 eV": 0.44, "−0.3 to 0 eV": 0.42, "0 to 0.3 eV": 0.49, "0 to 1.5 eV": 0.47}, "shares_at_the_fermi_level_percent": {"Sn 5p": 39, "Pt 5d": 25, "Sr 4d": 19, "Mn 3d": 4, "Sn 5s": 2, "the rest": 11}, "states_at_the_fermi_level_per_eV_per_atom_of_its_element": {"Sr 4d": 0.41, "Mn 3d": 0.16, "Pt 5d": 0.27, "Sn 5s": 0.036, "Sn 5p": 0.56}}, "structure": {"cell": {"a": 4.617, "c": 10.61}, "sites": [["Sr", "2g", 0, 0.5, 0.254], ["Mn", "1a", 0, 0, 0], ["Pt", "1c", 0.5, 0.5, 0.5], ["Pt", "1d", 0, 0, 0.5], ["Pt", "2g", 0, 0.5, 0.8755], ["Sn", "1b", 0.5, 0.5, 0], ["Sn", "2g", 0, 0.5, 0.6268]], "relaxed_in": "r²SCAN", "starting_structure": "a calculated one from the Alexandria database"}, "ground_state": {"method": "r²SCAN", "program": "our DFT code", "energy_above_hull_meV_per_atom": 43, "magnetic_order": "antiferromagnetic"}, "notes_on_the_results": {"notes": ["Within 1.5 eV of the Fermi level the density of states, per eV and atom and averaged over about 0.1 eV, is highest (0.67) at the upper end of that range. Within 1.5 eV of the Fermi level it is lowest (0.21) at −1.30 eV."]}, "run_times": {"this_property": ["Our DFT code, r²SCAN single point with density of states, 2 runs (20 atoms, 6×6×6 k-mesh, 11×11×11 k-mesh for the density of states, spin-polarised): 2.9 to 3.3 min each on 16 vCPUs (AMD EPYC).", "Of these, the runs added for the analysis of the shells (methods run: r²SCAN) used 52 vCPU-minutes.", "Of these, the runs added for the analysis of the Fermi level (methods run: r²SCAN) used 46 vCPU-minutes.", "A calculation may also rest on runs that weren't added for it."]}}